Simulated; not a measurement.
{"series": "Core levels of the products of the adsorption of MoF6 on metals with adsorbed O", "what_changes": "the metal, with its usual cover of O", "about": "These values are gathered from the members' own records, and the series may have further members that aren't given here. A pair of members is compared in the methods that have both. The methods disagree on it if two put it in opposite orders, each by more than any stated margin, and it's otherwise too close to tell if one is within that margin. Signs are counted likewise. A percentage is null where the mean size is within the margin. Agreement between methods doesn't show that they're right.", "quantities": [{"quantity": "Mo 3d5/2 binding energy from the Fermi level, in eV", "methods_and_checks": ["Plane-wave PAW DFT in VASP 6.6.1, as the difference of total energies with and without a core hole, corrected on a surface for the hole's periodic images. Each functional takes the same structure, which r²SCAN+rVV10 in our DFT code relaxed, mostly from a learned potential's proposal. Each element's binding energies are tied to one measured line, so the functionals' agreement on their size shows little, and it's their changes between members that test them. The runs have a frozen core, and on our test molecules r²SCAN's 2p shifts of Al, Si, P and S were on average 6 to 7% larger than all-electron PySCF's, by up to 0.6 eV, and some metals' were off by as large a share or more. A small shift whose initial- and final-state parts nearly cancel can be off by a larger one. A member with unlike atoms of an element gives the sort that its note names. Unless the quantity names an element, that atom can be of another element from one member to the next, as the one that binds comes first. Outside metals each face has its own zero, its vacuum level, so a change of binding energy between faces includes that of their potentials, and spectra wouldn't show it as it stands. Members can differ in their site and coverage, and their own records have the known errors."], "members": [{"member": "Mo(110), with half a layer of O in threefold hollows (2×1)", "note": "3d5/2 of Mo in F4Mo, bonded to 4 F, and to 2 O of the surface; its sort is unchecked against measurements", "r²SCAN": 230.63, "RPBE": 230.44, "PBEsol": 230.43}, {"member": "W(110), with half a layer of O in threefold hollows (2×1)", "note": "3d5/2 of Mo in F5Mo, bonded to 5 F, and to O of the surface; its sort is unchecked against measurements", "r²SCAN": 230.49, "RPBE": 230.31, "PBEsol": 230.32}], "agreement": {"margin": 0.1, "all methods": {"on_each_member's_sign": {"agree": 2, "disagree": 0}, "on_each_pair's_order": {"agree": 1, "disagree": 0}}, "RPBE against r²SCAN": {"on_each_member's_sign": {"agree": 2, "disagree": 0}, "on_each_pair's_order": {"agree": 1, "disagree": 0}, "mean_difference": -0.185, "mean_absolute_difference_as_percent_of_the_mean_size": 0.1, "mean_absolute_difference_in_changes_between_members_as_percent_of_their_mean_size": 7.1}, "PBEsol against r²SCAN": {"on_each_member's_sign": {"agree": 2, "disagree": 0}, "on_each_pair's_order": {"agree": 1, "disagree": 0}, "mean_difference": -0.185, "mean_absolute_difference_as_percent_of_the_mean_size": 0.1, "mean_absolute_difference_in_changes_between_members_as_percent_of_their_mean_size": 21.4}}}, {"quantity": "shift from free MoF6's Mo bonded to 6 F, in eV", "methods_and_checks": ["Plane-wave PAW DFT in VASP 6.6.1, as the difference of total energies with and without a core hole, corrected on a surface for the hole's periodic images. Each functional takes the same structure, which r²SCAN+rVV10 in our DFT code relaxed, mostly from a learned potential's proposal. Each element's binding energies are tied to one measured line, so the functionals' agreement on their size shows little, and it's their changes between members that test them. The runs have a frozen core, and on our test molecules r²SCAN's 2p shifts of Al, Si, P and S were on average 6 to 7% larger than all-electron PySCF's, by up to 0.6 eV, and some metals' were off by as large a share or more. A small shift whose initial- and final-state parts nearly cancel can be off by a larger one. A member with unlike atoms of an element gives the sort that its note names. Unless the quantity names an element, that atom can be of another element from one member to the next, as the one that binds comes first. Outside metals each face has its own zero, its vacuum level, so a change of binding energy between faces includes that of their potentials, and spectra wouldn't show it as it stands. Members can differ in their site and coverage, and their own records have the known errors."], "members": [{"member": "Mo(110), with half a layer of O in threefold hollows (2×1)", "note": "3d5/2 of Mo in F4Mo, bonded to 4 F, and to 2 O of the surface; counted from free MoF6's Mo bonded to 6 F; its sort is unchecked against measurements", "r²SCAN": -7.95, "RPBE": -7.58, "PBEsol": -7.32}, {"member": "W(110), with half a layer of O in threefold hollows (2×1)", "note": "3d5/2 of Mo in F5Mo, bonded to 5 F, and to O of the surface; counted from free MoF6's Mo bonded to 6 F; its sort is unchecked against measurements", "r²SCAN": -8.1, "RPBE": -7.74, "PBEsol": -7.45}], "agreement": {"margin": 0.1, "all methods": {"on_each_member's_sign": {"agree": 2, "disagree": 0}, "on_each_pair's_order": {"agree": 1, "disagree": 0}}, "RPBE against r²SCAN": {"on_each_member's_sign": {"agree": 2, "disagree": 0}, "on_each_pair's_order": {"agree": 1, "disagree": 0}, "mean_difference": 0.365, "mean_absolute_difference_as_percent_of_the_mean_size": 4.5, "mean_absolute_difference_in_changes_between_members_as_percent_of_their_mean_size": 6.7}, "PBEsol against r²SCAN": {"on_each_member's_sign": {"agree": 2, "disagree": 0}, "on_each_pair's_order": {"agree": 1, "disagree": 0}, "mean_difference": 0.64, "mean_absolute_difference_as_percent_of_the_mean_size": 8.0, "mean_absolute_difference_in_changes_between_members_as_percent_of_their_mean_size": 13.3}}}, {"quantity": "F 1s binding energy from the Fermi level, in eV", "methods_and_checks": ["Plane-wave PAW DFT in VASP 6.6.1, as the difference of total energies with and without a core hole, corrected on a surface for the hole's periodic images. Each functional takes the same structure, which r²SCAN+rVV10 in our DFT code relaxed, mostly from a learned potential's proposal. Each element's binding energies are tied to one measured line, so the functionals' agreement on their size shows little, and it's their changes between members that test them. The runs have a frozen core, and on our test molecules r²SCAN's 2p shifts of Al, Si, P and S were on average 6 to 7% larger than all-electron PySCF's, by up to 0.6 eV, and some metals' were off by as large a share or more. A small shift whose initial- and final-state parts nearly cancel can be off by a larger one. A member with unlike atoms of an element gives the sort that its note names. Unless the quantity names an element, that atom can be of another element from one member to the next, as the one that binds comes first. Outside metals each face has its own zero, its vacuum level, so a change of binding energy between faces includes that of their potentials, and spectra wouldn't show it as it stands. Members can differ in their site and coverage, and their own records have the known errors."], "members": [{"member": "Mo(110), with half a layer of O in threefold hollows (2×1)", "note": "1s of F, bonded to 3 Mo of the surface; its sort is unchecked against measurements", "r²SCAN": 684.57, "RPBE": 684.51, "PBEsol": 684.67}, {"member": "W(110), with half a layer of O in threefold hollows (2×1)", "note": "1s of F, bonded to 3 W of the surface; its sort is unchecked against measurements", "r²SCAN": 684.75, "RPBE": 684.72, "PBEsol": 684.83}], "agreement": {"margin": 0.1, "all methods": {"on_each_member's_sign": {"agree": 2, "disagree": 0}, "on_each_pair's_order": {"agree": 1, "disagree": 0}}, "RPBE against r²SCAN": {"on_each_member's_sign": {"agree": 2, "disagree": 0}, "on_each_pair's_order": {"agree": 1, "disagree": 0}, "mean_difference": -0.045, "mean_absolute_difference_as_percent_of_the_mean_size": 0.0, "mean_absolute_difference_in_changes_between_members_as_percent_of_their_mean_size": 16.7}, "PBEsol against r²SCAN": {"on_each_member's_sign": {"agree": 2, "disagree": 0}, "on_each_pair's_order": {"agree": 1, "disagree": 0}, "mean_difference": 0.09, "mean_absolute_difference_as_percent_of_the_mean_size": 0.0, "mean_absolute_difference_in_changes_between_members_as_percent_of_their_mean_size": 11.1}}}, {"quantity": "shift from free MoF6's F bonded to Mo, in eV", "methods_and_checks": ["Plane-wave PAW DFT in VASP 6.6.1, as the difference of total energies with and without a core hole, corrected on a surface for the hole's periodic images. Each functional takes the same structure, which r²SCAN+rVV10 in our DFT code relaxed, mostly from a learned potential's proposal. Each element's binding energies are tied to one measured line, so the functionals' agreement on their size shows little, and it's their changes between members that test them. The runs have a frozen core, and on our test molecules r²SCAN's 2p shifts of Al, Si, P and S were on average 6 to 7% larger than all-electron PySCF's, by up to 0.6 eV, and some metals' were off by as large a share or more. A small shift whose initial- and final-state parts nearly cancel can be off by a larger one. A member with unlike atoms of an element gives the sort that its note names. Unless the quantity names an element, that atom can be of another element from one member to the next, as the one that binds comes first. Outside metals each face has its own zero, its vacuum level, so a change of binding energy between faces includes that of their potentials, and spectra wouldn't show it as it stands. Members can differ in their site and coverage, and their own records have the known errors."], "members": [{"member": "Mo(110), with half a layer of O in threefold hollows (2×1)", "note": "1s of F, bonded to 3 Mo of the surface; counted from free MoF6's F bonded to Mo; its sort is unchecked against measurements", "r²SCAN": -3.48, "RPBE": -3.47, "PBEsol": -3.27}, {"member": "W(110), with half a layer of O in threefold hollows (2×1)", "note": "1s of F, bonded to 3 W of the surface; counted from free MoF6's F bonded to Mo; its sort is unchecked against measurements", "r²SCAN": -3.3, "RPBE": -3.29, "PBEsol": -3.12}], "agreement": {"margin": 0.1, "all methods": {"on_each_member's_sign": {"agree": 2, "disagree": 0}, "on_each_pair's_order": {"agree": 1, "disagree": 0}}, "RPBE against r²SCAN": {"on_each_member's_sign": {"agree": 2, "disagree": 0}, "on_each_pair's_order": {"agree": 1, "disagree": 0}, "mean_difference": 0.01, "mean_absolute_difference_as_percent_of_the_mean_size": 0.3, "mean_absolute_difference_in_changes_between_members_as_percent_of_their_mean_size": 0.0}, "PBEsol against r²SCAN": {"on_each_member's_sign": {"agree": 2, "disagree": 0}, "on_each_pair's_order": {"agree": 1, "disagree": 0}, "mean_difference": 0.195, "mean_absolute_difference_as_percent_of_the_mean_size": 5.8, "mean_absolute_difference_in_changes_between_members_as_percent_of_their_mean_size": 16.7}}}, {"quantity": "shift from the substrate's own line, of a surface atom that the species has changed, in eV", "methods_and_checks": ["Plane-wave PAW DFT in VASP 6.6.1, as the difference of total energies with and without a core hole, corrected on a surface for the hole's periodic images. Each functional takes the same structure, which r²SCAN+rVV10 in our DFT code relaxed, mostly from a learned potential's proposal. Each element's binding energies are tied to one measured line, so the functionals' agreement on their size shows little, and it's their changes between members that test them. The runs have a frozen core, and on our test molecules r²SCAN's 2p shifts of Al, Si, P and S were on average 6 to 7% larger than all-electron PySCF's, by up to 0.6 eV, and some metals' were off by as large a share or more. A small shift whose initial- and final-state parts nearly cancel can be off by a larger one. A member with unlike atoms of an element gives the sort that its note names. Unless the quantity names an element, that atom can be of another element from one member to the next, as the one that binds comes first. Outside metals each face has its own zero, its vacuum level, so a change of binding energy between faces includes that of their potentials, and spectra wouldn't show it as it stands. Members can differ in their site and coverage, and their own records have the known errors."], "members": [{"member": "Mo(110), with half a layer of O in threefold hollows (2×1)", "note": "3d5/2 of surface Mo bonded to 10 Mo, and to F of the species; its sort is unchecked against measurements", "r²SCAN": 0.18, "RPBE": 0.14, "PBEsol": 0.14}, {"member": "W(110), with half a layer of O in threefold hollows (2×1)", "note": "4f7/2 of surface W bonded to O and 10 W, and to F of the species; its sort is unchecked against measurements", "r²SCAN": 0.36, "RPBE": 0.34, "PBEsol": 0.34}], "agreement": {"margin": 0.1, "all methods": {"on_each_member's_sign": {"agree": 2, "disagree": 0}, "on_each_pair's_order": {"agree": 1, "disagree": 0}}, "RPBE against r²SCAN": {"on_each_member's_sign": {"agree": 2, "disagree": 0}, "on_each_pair's_order": {"agree": 1, "disagree": 0}, "mean_difference": -0.03, "mean_absolute_difference_as_percent_of_the_mean_size": 11.1, "mean_absolute_difference_in_changes_between_members_as_percent_of_their_mean_size": 11.1}, "PBEsol against r²SCAN": {"on_each_member's_sign": {"agree": 2, "disagree": 0}, "on_each_pair's_order": {"agree": 1, "disagree": 0}, "mean_difference": -0.03, "mean_absolute_difference_as_percent_of_the_mean_size": 11.1, "mean_absolute_difference_in_changes_between_members_as_percent_of_their_mean_size": 11.1}}}]}